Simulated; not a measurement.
{"formula": "Ni5Pt4Cu", "space_group": "C2/m", "property": "magnetic ground state among collinear orders", "method": {"name": "r²SCAN", "program": "dft", "known_error": "On metals of V to Ni other than oxides and halides in our tests, it told rightly whether a magnet has a net moment or is an antiferromagnet in 82 of 96, made strong magnets' net moments 14% too large on average, and gave moments to 13 of 22 that have no magnetic order. Its competing phases and elements may have used any of our builds. Put on one zero, their energies agreed within 0.13 meV per atom in nine of ten, but about one magnetic run in fifty ended in another state."}, "notes": ["The moments are spins alone, and a site's is that within a sphere whose radius is about 0.4 of its atom's shortest bond.", "A label such as Ni1 counts that element's sites, in the structure's order.", "The values with spin–orbit coupling rest on a further run, with no atom moved and the spins started along c. All the others leave it out.", "Moments that are too large can reverse the polarisation's sign, as they do in iron.", "In our tests r²SCAN made most magnetic metals' net moments too large, a few by over half. A weak moment can be several times too large, and even a large one may not be real."], "caution": "Some of these results are doubtful; see the notes after them.", "structure": {"cell": {"a": 13.409, "b": 3.751, "c": 5.225, "beta": 104.04}, "sites": [["Ni", "2a", 0, 0, 0], ["Ni", "4i", 0.1974, 0, 0.1014], ["Ni", "4i", 0.4022, 0, 0.7003], ["Pt", "4i", 0.2006, 0, 0.6048], ["Pt", "4i", 0.4034, 0, 0.1869], ["Cu", "2c", 0, 0, 0.5]], "relaxed_in": "r²SCAN", "starting_structure": "a calculated one from the Alexandria database"}, "values": {"magnetic_order": "ferromagnetic", "kind_of_order_is_decided_in_this_method": true, "net_moment_μB_per_formula_unit": 5.48, "magnetisation_T": 0.5, "site_moments_μB": {"Ni1": 0.87, "Ni2": 0.95, "Ni3": 0.91, "Pt1": 0.32, "Pt2": 0.31}, "spin_polarisation_at_fermi_level_percent": -55, "with_spin_orbit": {"sizes_of_spin_moments_μB": {"Ni": 0.9, "Pt": 0.32}, "net_spin_moment_μB_per_formula_unit": 5.42}, "without_it_on_the_same_k_points": {"sizes_of_spin_moments_μB": {"Ni": 0.93, "Pt": 0.33}, "net_spin_moment_μB_per_formula_unit": 5.61}, "list_of_orders": [{"order": "parallel spins", "energy_meV_per_magnetic_atom": 0}, {"order": "spins opposed in none of the Ni1–Ni2 pairs at 2.57 Å, none of the Ni2–Ni2 pairs at 2.71 Å and all of the Ni2–Ni3 pairs at 3.63 Å", "energy_meV_per_magnetic_atom": 37}, {"order": "spins opposed in none of the Ni1–Ni2 pairs at 2.57 Å, all of the Ni2–Ni2 pairs at 2.71 Å and all of the Ni2–Ni3 pairs at 3.63 Å", "energy_meV_per_magnetic_atom": 38}, {"order": "spins opposed in all of the Ni1–Ni2 pairs at 2.57 Å, all of the Ni2–Ni2 pairs at 2.71 Å and all of the Ni2–Ni3 pairs at 3.63 Å", "energy_meV_per_magnetic_atom": 58}]}, "ground_state": {"method": "r²SCAN", "program": "dft", "energy_above_hull_meV_per_atom": 20}, "notes_on_the_results": {"notes": ["By their coarse meshes of k-points, the list's energies can be several meV off.", "The polarisation is averaged over about 0.1 eV, and is negative since it favours the minority spin.", "This is the lowest state found from 29 collinear starts. The list's distances and energies, per Ni, are from rougher runs with fewer k-points, on the structure relaxed from parallel spins. With the two compared states relaxed and with the full k-points, the best other state lies 36 meV per Ni higher. The list leaves out further states, from +57 up."]}}